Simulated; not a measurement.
{"formula": "Ca7Rh2Au2", "space_group": "Imm2", "property": "relaxed structure and formation energy", "method": {"name": "r²SCAN", "program": "dft", "known_error": "On alloys and other crystals with few anions or none in our tests, it missed measured formation enthalpies by 0.05 eV per atom and volumes by 1.5% on average. Its competing phases and elements may have used any of our builds. Put on one zero, their energies agreed within 0.13 meV per atom in nine of ten, but about one magnetic run in fifty ended in another state."}, "notes": ["A learned potential took the relaxation's first steps, and DFT finished it. No distortion of lower symmetry was looked for, except any that an order of spins or orbitals brings, so the crystal may be unstable against one.", "The values with spin–orbit coupling rest on a further run, with no atom moved. All the others leave it out.", "The hull is built from a list of measured and predicted phases of these elements, in the same method. Most of those were relaxed by a learned potential and then loosely by DFT, which in a few left the potential's cell as it was.", "In our tests the cohesive energies of 22 transition metals missed by 0.4 eV per atom on average, and a compound carries its elements' errors in proportion.", "The states at the Fermi level are averaged over about 0.1 eV.", "A label such as Ca1 counts that element's sites, in the structure's order.", "The formation energy is relative to fcc Ca, fcc Rh and fcc Au.", "Our list of phases has no other structure of this formula, so none was compared."], "structure": {"cell": {"a": 4.185, "b": 14.9, "c": 9.356}, "sites": [["Ca", "2a", 0, 0, 0], ["Ca", "4d", 0, 0.1216, 0.4084], ["Ca", "4d", 0, 0.3136, 0.6174], ["Ca", "4d", 0, 0.3588, 0.2428], ["Rh", "4d", 0, 0.2327, 0.9205], ["Au", "2a", 0, 0, 0.6723], ["Au", "2b", 0, 0.5, 0.7412]], "relaxed_in": "r²SCAN", "before_relaxation": {"source": "a calculated one from the Alexandria database", "space_group": "Imm2", "cell": {"a": 4.163, "b": 15.083, "c": 9.453}, "sites": [["Ca", "2a", 0, 0, 0], ["Ca", "4d", 0, 0.122, 0.4127], ["Ca", "4d", 0, 0.3135, 0.6209], ["Ca", "4d", 0, 0.3579, 0.2469], ["Rh", "4d", 0, 0.234, 0.9227], ["Au", "2a", 0, 0, 0.6737], ["Au", "2b", 0, 0.5, 0.7433]]}}, "values": {"formation_energy_eV_per_atom": -0.512, "energy_above_hull_meV_per_atom": 28, "cohesive_energy_eV_per_atom": 3.45, "band_gap_eV": 0.0, "states_at_fermi_level_per_eV_per_atom": 0.4, "unenhanced_sommerfeld_coefficient_mJ_per_K2_per_mol_of_atoms": 0.93, "density_g_per_cm3": 5.01, "volume_Å3_per_atom": 26.52, "magnetic_order": "none", "formation_energy_with_spin_orbit_eV_per_atom": -0.51, "band_gap_with_spin_orbit_eV": 0.0, "states_at_fermi_level_with_spin_orbit_per_eV_per_atom": 0.4, "dimensions_of_bonding": 3, "is_polar": true, "nearest_neighbours_Å": {"Ca–Rh": 2.87, "Ca–Au": 3.01}, "neighbours": {"Ca1": "3 Au (1 at 3.07 and 2 at 3.08 Å), 2 Rh at 3.55 Å and 8 Ca (4 at 3.65 and 4 at 3.82 Å)", "Ca2": "2 Rh at 3.02 Å, 3 Au (1 at 3.06 and 2 at 3.18 Å) and 7 Ca at 3.47 to 3.86 Å", "Ca3": "3 Rh (2 at 2.87 and 1 at 3.08 Å), 1 Au at 3.01 Å and 8 Ca at 3.47 to 3.65 Å", "Ca4": "3 Rh (2 at 3.00 and 1 at 3.55 Å), 2 Au at 3.04 Å and 8 Ca at 3.51 to 3.86 Å", "Rh": "9 Ca (7 at 2.87 to 3.08 and 2 at 3.55 Å)", "Au1": "7 Ca (4 at 3.04, 2 at 3.06 and 1 at 3.07 Å)", "Au2": "8 Ca (2 at 3.01, 2 at 3.08 and 4 at 3.18 Å)"}, "lowest_mixture_of_other_formulas": [{"formula": "Ca5Rh2Au", "space_group": "I4/mcm", "share_of_atoms": 0.485, "formation_energy_eV_per_atom": -0.49, "structure_is_by_analogy": true}, {"formula": "Ca4RhAu", "space_group": "C2/c", "share_of_atoms": 0.364, "formation_energy_eV_per_atom": -0.52, "structure_is_from": "Alexandria"}, {"formula": "Ca3Au2", "space_group": "R-3", "share_of_atoms": 0.151, "formation_energy_eV_per_atom": -0.747, "structure_is_by_analogy": true}], "energy_above_that_mixture_meV_per_atom": 28}, "notes_on_the_results": {"notes": ["No lower state came from starting with parallel spins."]}, "run_times": {"relaxation_and_ground_state": ["The learned potential PET-MAD, first guess at the structure, which DFT may not use (11 atoms): 17 s on 4 vCPUs (AMD EPYC).", "r²SCAN single point, 5 runs (11 atoms): from 20 s (135 k-points, light settings) to 52 s (40 k-points, spin-polarised) on 4 vCPUs (AMD EPYC), summing to 3.5 min.", "r²SCAN relaxation (11 atoms, 135 k-points, 5 steps): 17 s on 16 vCPUs (AMD EPYC).", "r²SCAN single point with band energies (11 atoms, 192 k-points, bands at 160 k-points): 31 s on 16 vCPUs (AMD EPYC).", "r²SCAN single point with density of states (11 atoms, 81 k-points, 648-point k-mesh for the density of states): 17 s on 16 vCPUs (AMD EPYC).", "r²SCAN+SOC single point with density of states (11 atoms, 81 k-points, 648-point k-mesh for the density of states): 64 s on 16 vCPUs (AMD EPYC).", "Together these used 49 vCPU-minutes."]}}